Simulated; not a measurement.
{"formula": "PoBr", "space_group": "C2/m", "property": "electric field gradients and quadrupole couplings", "method": {"name": "r²SCAN+rVV10", "program": "dft", "known_error": "In our tests on 74 crystals, 83 quadrupole couplings of various elements lay typically 10% from the measured ones, and within 25% four times in five, though small ones can be far off."}, "notes": ["The gradients are for atoms at rest. Vzz is the tensor's principal value of largest size. A coupling is the size of eQVzz/h, for the isotope's tabulated quadrupole moment Q (Stone, IAEA, INDC(NDS)-0833, 2021). A site's number counts its element's sites in the structure's order.", "Spin–orbit coupling is left out, which can move the gradients at and beside Po. In our tests it moved some heavy elements' by next to nothing, and Bi's in Bi₂Se₃ by over half.", "We haven't compared a gradient at Po1 and Po2 with measurement, so the known error doesn't cover it.", "The remaining notes are on the crystal's structure and ground state.", "Nearly all the compounds of Po from which the hull is built are copies of like elements' compounds, so a missing competing phase is likelier than usual.", "The ground state's two gaps alone don't show whether spin–orbit coupling has inverted the bands.", "Without spin–orbit coupling, the gap in r²SCAN+rVV10 of a compound of Pb, Bi or Po can be far wider than the real one, as it is in PbTe and Bi₂Te₃.", "With spin–orbit coupling a gap in r²SCAN+rVV10 is usually too narrow, unless the bands are inverted, so it needn't be nearer the real one than the gap without."], "structure": {"cell": {"a": 14.548, "b": 4.265, "c": 11.089, "beta": 126.48}, "sites": [["Po", "4i", 0.0745, 0, 0.344], ["Po", "4i", 0.298, 0, 0.7002], ["Br", "4i", 0.1083, 0, 0.9459], ["Br", "4i", 0.3586, 0, 0.3171]], "relaxed_in": "r²SCAN+rVV10", "starting_structure": "a guess, made by putting other elements into another crystal's structure, with its cell estimated from like compounds, by learned potentials and a fit to DFT's volumes"}, "values": {"sites": {"Po1": {"Vzz_1e21_V_per_m2": 98.3, "asymmetry": 0.07}, "Po2": {"Vzz_1e21_V_per_m2": -183, "asymmetry": 0.02}, "Br1": {"Vzz_1e21_V_per_m2": 52.3, "asymmetry": 0.02, "Vzz_axis": "towards a neighbouring Po", "isotope": "79Br", "quadrupole_coupling_size_MHz": 390, "highest_NQR_line_MHz": 195}, "Br2": {"Vzz_1e21_V_per_m2": -24.3, "asymmetry": 0.14, "Vzz_axis": "at 90° to its shortest bond (to Po)", "isotope": "79Br", "quadrupole_coupling_size_MHz": 181, "highest_NQR_line_MHz": 90.9}}}, "ground_state": {"method": "r²SCAN+rVV10", "program": "dft", "energy_above_hull_meV_per_atom": 18, "magnetic_order": "none"}, "notes_on_the_results": {"notes": ["By Löwdin's projections, Br1's p orbital along the axis of Vzz holds 1.46 electrons, and the two across it 1.95 each on average; Br2's p orbital along the axis of Vzz holds 1.95 electrons, and the two across it 1.74 each on average. These counts move charge from anions to cations, so they compare only between sites with like neighbours, and to about 0.03 electron. In our tests such counts followed large changes of a gradient, but not always those of about 10%."]}, "run_times": {"this_property": ["r²SCAN+rVV10 single point with electric field gradients (8 atoms, 160 k-points): 44 s on 4 vCPUs (Intel Xeon).", "r²SCAN+rVV10 single point (8 atoms, 160 k-points): 55 s on 4 vCPUs (Intel Xeon).", "Together these used 6.6 vCPU-minutes."]}}